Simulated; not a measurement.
{"property": "binding energies and charge levels of a defect pair", "host": "monoclinic HfO₂", "formula": "HfO2", "space_group": "P2_1/c", "defect": "Sn on a site of Hf next to an interstitial O", "symbol": "Sn_Hf–O_i", "method": "The defects' values and the gaps are calculated by DFT, and not measured. The main ones are the hybrid HSE06's, with PBE0's and r²SCAN's beside them where those were obtained. The program is the DFT code, a plane-wave PAW code, at 420 eV, with one mean-value k-point in each supercell. In every functional the cell is held at r²SCAN's lattice, and the host's sites and the distances between them are r²SCAN's. At each charge r²SCAN relaxed many starts in the small cell (sites, bonds made or broken, spins and random moves), and the best of those in the main cell. HSE06 then relaxed the best few at the charges that might be stable, with further starts where a carrier might settle on one atom. PBE0, whose gap is wider, relaxed HSE06's lowest states again. Charged cells have Kumagai and Oba's correction (Phys. Rev. B 89, 195205), by our own code, with the static permittivity. Band edges are the perfect crystal's in the same functional, a hybrid's from a coarse mesh plus r²SCAN's change to a fine one, and they aren't shifted to the measured gap. As a check of the size, r²SCAN's lowest structures were relaxed again in the large cell. There is no spin–orbit coupling, dispersion term or vibrational energy. Each run's spin is collinear and fixed. Open shells with no net spin were tried only on dangling bonds in a covalent crystal, or where some moments had turned over by themselves. Holes on separate anions were mostly tried only with parallel spins, so their net spin is undecided.", "known_error": "Against 60 measured levels of pairs, most of them in Si and none a deep one in an oxide, this method's HSE06 missed by 0.09 eV on average and by at most 0.42, so close levels or spins may be in the wrong order, and 14 of the 60 came out metastable or at or beyond a band's edge. Against 18 measured binding energies HSE06 missed by 0.21 eV on average and by at most 0.74, nearly always binding too strongly. Other functionals' values weren't checked against measurements. Levels in wide-gap oxides and nitrides are probably less sure, since they move with the share of exact exchange. The large cell moved about 95% of r²SCAN's levels and bindings by 0.09 eV or less, though it tends to move a layered host's further. Searching 61 defects again, with three times the random moves, found a lower state in HSE06 for 5 of them, by 0.2 to 0.5 eV, and at 7 of 183 stable charges.", "definitions": "The two parts are nearest neighbours of their kinds of site, and an interstitial lies beside its partner or on an atom beside it. A binding energy is the separate parts' energy less the pair's, so it's positive where they attract. At a fixed charge the parts share it in the cheapest way that their counted states allow, which may leave a hole (h⁺) or an electron (e⁻) to the crystal. At a given Fermi level each has its own stable charge, and electrons come and go at that level. A neutral defect is the lowest of its neutral state and its charged ones with their carriers given to the crystal, at the band's edge or self-trapped. Each charge has the lowest sites, shape and spin that were found for it, so a level may join states on unlike sites. Levels are thermodynamic. Stable charges, structures and unlabelled values are HSE06's. A level at or just beyond an edge is of a localised state, and may lie inside the real gap, above all where HSE06's is too narrow. Another functional's values are for the same charges, from its own valence band, and may lie outside its own gap. They're left out where no such state was obtained in it, or its lowest isn't counted. A state isn't counted if a carrier has over 30% of its weight spread on the far half of the atoms, so shallow, hydrogen-like levels are missing, and such a donor or acceptor shows as charged across the gap. Nor is one in which the host breaks down at an extreme charge, by joining its anions with more holes than the parts bring or by further atoms leaving their sites, though most that have a milder charge's shape do count, as do most pairs with v_O at +2. Such states weren't searched in full. A state's energy is its cell's less the perfect cell's, with its electrons exchanged at the valence band's top and no reservoir for its atoms. Its nearest atoms are in Å from its middle. An atom's moment is the spin in its share of the cell, which can be a neighbour's dangling bond's. A small v is a vacancy.", "notes_with_values_in_HSE06_unless_they_name_another_method": ["Some of these results are doubtful; see the notes after them."], "band_gap_eV": {"HSE06": 5.69, "PBE0": 6.45, "r2SCAN": 4.59}, "binding_energies": {"at_fixed_charge": [{"reaction": "Sn_Hf(0) + O_i(+2) → Sn_Hf–O_i(+2)", "binding_eV": {"HSE06": 0.13, "PBE0": 0.13, "r2SCAN": 0.11, "r2SCAN_in_the_large_cell": 0.09}}, {"reaction": "Sn_Hf(0) + O_i(+1) → Sn_Hf–O_i(+1)", "binding_eV": {"HSE06": 0.09, "PBE0": 0.1, "r2SCAN": 0.07, "r2SCAN_in_the_large_cell": 0.07}}, {"reaction": "Sn_Hf(0) + O_i(0) → Sn_Hf–O_i(0)", "binding_eV": {"HSE06": -0.02, "PBE0": -0.02, "r2SCAN": -0.01, "r2SCAN_in_the_large_cell": -0.01}}, {"reaction": "Sn_Hf(0) + O_i(-2) → Sn_Hf–O_i(-2)", "binding_eV": {"HSE06": 0.06, "PBE0": 0.06, "r2SCAN": 0.06, "r2SCAN_in_the_large_cell": 0.06}}, {"reaction": "Sn_Hf(-2) + O_i(-2) → Sn_Hf–O_i(-4)", "binding_eV": {"HSE06": -0.13, "PBE0": -0.13, "r2SCAN": -0.14, "r2SCAN_in_the_large_cell": -0.16}}], "by_fermi_level_in_HSE06": [{"fermi_level": "the host's own trapped hole's", "reaction": "Sn_Hf(+1) + O_i(+2) + e⁻ → Sn_Hf–O_i(+2)", "binding_eV": {"HSE06": 0.07}}, {"fermi_level": "mid-gap", "reaction": "Sn_Hf(0) + O_i(-2) → Sn_Hf–O_i(-2)", "binding_eV": {"HSE06": 0.06}}, {"fermi_level": "the conduction band's bottom", "reaction": "Sn_Hf(-2) + O_i(-2) → Sn_Hf–O_i(-4)", "binding_eV": {"HSE06": -0.13}}], "between_neutral_defects_in_HSE06": {"binding_eV": {"HSE06": -0.02}, "with_their_carriers_in_the_crystal": []}}, "stable_charges_in_HSE06": [2, 1, 0, -2, -4], "charge_transition_levels": [{"transition": "(+2/+1)", "above_valence_band_eV": {"HSE06": 0.93, "PBE0": 1.31, "r2SCAN": 0.03, "r2SCAN_in_the_large_cell": 0.01}, "below_conduction_band_in_HSE06_eV": 4.76}, {"transition": "(+1/0)", "above_valence_band_eV": {"HSE06": 1.02, "PBE0": 1.4, "r2SCAN": 0.39, "r2SCAN_in_the_large_cell": 0.4}, "below_conduction_band_in_HSE06_eV": 4.66}, {"transition": "(0/-2)", "above_valence_band_eV": {"HSE06": 2.44, "PBE0": 2.82, "r2SCAN": 1.62, "r2SCAN_in_the_large_cell": 1.62}, "below_conduction_band_in_HSE06_eV": 3.25}, {"transition": "(-2/-4)", "above_valence_band_eV": {"HSE06": 4.63, "PBE0": 5.03, "r2SCAN": 3.91, "r2SCAN_in_the_large_cell": 3.94}, "below_conduction_band_in_HSE06_eV": 1.05}], "levels_of_metastable_charges_between": [{"transition": "(0/-1)", "above_valence_band_eV": {"HSE06": 2.85, "r2SCAN": 1.91}, "below_conduction_band_in_HSE06_eV": 2.83}, {"transition": "(-1/-2)", "above_valence_band_eV": {"HSE06": 2.03, "r2SCAN": 1.33}, "below_conduction_band_in_HSE06_eV": 3.66}, {"transition": "(-2/-3)", "above_valence_band_eV": {"HSE06": 4.99, "r2SCAN": 4.23}, "below_conduction_band_in_HSE06_eV": 0.7}, {"transition": "(-3/-4)", "above_valence_band_eV": {"HSE06": 4.28, "r2SCAN": 3.6}, "below_conduction_band_in_HSE06_eV": 1.41}], "parts_alone": {"Sn_Hf": {"stable_charges_in_HSE06": [1, 0, -2], "charge_transition_levels": [{"transition": "(+1/0)", "above_valence_band_eV": {"HSE06": 0.16, "PBE0": 0.54}, "below_conduction_band_in_HSE06_eV": 5.53}, {"transition": "(0/-2)", "above_valence_band_eV": {"HSE06": 4.54, "PBE0": 4.94, "r2SCAN": 3.82, "r2SCAN_in_the_large_cell": 3.82}, "below_conduction_band_in_HSE06_eV": 1.15}], "levels_of_metastable_charges_between": [{"transition": "(0/-1)", "above_valence_band_eV": {"HSE06": 4.76, "PBE0": 5.17, "r2SCAN": 4.01, "r2SCAN_in_the_large_cell": 4.01}, "below_conduction_band_in_HSE06_eV": 0.92}, {"transition": "(-1/-2)", "above_valence_band_eV": {"HSE06": 4.31, "PBE0": 4.71, "r2SCAN": 3.62, "r2SCAN_in_the_large_cell": 3.63}, "below_conduction_band_in_HSE06_eV": 1.37}]}, "O_i": {"stable_charges_in_HSE06": [2, 1, 0, -2], "charge_transition_levels": [{"transition": "(+2/+1)", "above_valence_band_eV": {"HSE06": 0.89, "PBE0": 1.28, "r2SCAN": -0.01, "r2SCAN_in_the_large_cell": -0.01}, "below_conduction_band_in_HSE06_eV": 4.79}, {"transition": "(+1/0)", "above_valence_band_eV": {"HSE06": 0.91, "PBE0": 1.28, "r2SCAN": 0.31, "r2SCAN_in_the_large_cell": 0.32}, "below_conduction_band_in_HSE06_eV": 4.78}, {"transition": "(0/-2)", "above_valence_band_eV": {"HSE06": 2.48, "PBE0": 2.87, "r2SCAN": 1.65, "r2SCAN_in_the_large_cell": 1.66}, "below_conduction_band_in_HSE06_eV": 3.2}], "levels_of_metastable_charges_between": [{"transition": "(0/-1)", "above_valence_band_eV": {"HSE06": 2.88, "PBE0": 3.26, "r2SCAN": 1.93, "r2SCAN_in_the_large_cell": 1.95}, "below_conduction_band_in_HSE06_eV": 2.81}, {"transition": "(-1/-2)", "above_valence_band_eV": {"HSE06": 2.09, "PBE0": 2.47, "r2SCAN": 1.38, "r2SCAN_in_the_large_cell": 1.37}, "below_conduction_band_in_HSE06_eV": 3.6}]}}, "states": [{"method": "HSE06", "charge": 2, "stable_for_fermi_levels_eV": [0.0, 0.93], "net_spin_μB": 0, "structure": "One O lies between the sites, with 2 O at 1.42 to 1.44 Å and 2 Hf at 2.27 to 2.61 Å. One Sn lies on a 7-fold site of Hf, with 7 O at 2.02 to 2.47 Å. Those two atoms are 3.06 Å apart.", "energy_eV": {"HSE06": 9134.956}, "of_which_Kumagai_Oba_correction_eV": 0.3, "nearest_atoms": ["O -0.63 -1.13 -0.82", "Sn 0.63 1.13 0.82", "O -0.31 0.18 -1.26", "O -0.66 -2.01 -1.96", "O -0.53 -0.38 1.50", "O -1.08 2.12 0.38", "O 1.28 2.50 2.18", "O 2.08 -0.04 -0.24", "O 1.67 2.57 -0.42", "O 1.79 0.00 2.40", "Hf 1.35 -1.16 -1.94", "O -1.13 -3.12 0.51", "Hf -2.25 -1.52 1.19", "O -2.94 -0.04 -0.22", "O 1.78 -2.59 -0.47", "O -2.49 0.02 -2.85"], "next_state_found": {"method": "HSE06", "higher_by_eV": {"HSE06": 0.03}, "net_spin_μB": 0, "structure": "One O lies between the sites, with 2 O at 1.43 Å and 2 Hf at 2.29 to 2.58 Å. One Sn lies on a 7-fold site of Hf, with 7 O at 2.03 to 2.38 Å. Those two atoms are 3.44 Å apart."}}, {"method": "HSE06", "charge": 1, "stable_for_fermi_levels_eV": [0.93, 1.02], "net_spin_μB": 1, "structure": "One O lies between the sites, with 1 O at 1.35 Å and 2 Hf at 2.16 to 2.55 Å. One Sn lies on a 7-fold site of Hf, with 7 O at 2.03 to 2.40 Å. Those two atoms are 2.83 Å apart. Its largest moments, in μB, are 0.55 on O, 0.19 on O and 0.17 on O.", "energy_eV": {"HSE06": 9135.883}, "of_which_Kumagai_Oba_correction_eV": 0.066, "nearest_atoms": ["O -0.60 -1.03 -0.76", "Sn 0.60 1.03 0.76", "O -0.34 0.18 -1.28", "O 1.25 2.40 2.11", "O -0.59 -0.44 1.48", "O -1.13 2.02 0.32", "O 2.00 -0.17 -0.30", "O 1.63 2.45 -0.51", "Hf 1.12 -1.37 -2.02", "O -0.59 -2.51 -2.38", "O 1.75 -0.11 2.34", "O -1.12 -3.18 0.39", "Hf -2.27 -1.62 1.09", "O -3.01 -0.13 -0.29", "O 1.73 -2.75 -0.55", "Hf -2.07 1.45 -1.53"], "next_state_found": {"method": "HSE06", "higher_by_eV": {"HSE06": 0.05}, "net_spin_μB": 1, "structure": "One O lies between the sites, with 1 O at 1.37 Å and 3 Hf at 2.15 to 2.81 Å. One Sn lies on a 7-fold site of Hf, with 7 O at 2.03 to 2.43 Å. Those two atoms are 3.20 Å apart. Its largest moments, in μB, are 0.53 on O, 0.25 on O and 0.14 on O."}}, {"method": "HSE06", "charge": 0, "stable_for_fermi_levels_eV": [1.02, 2.44], "net_spin_μB": 0, "structure": "One Sn lies on a 7-fold site of Hf, with 7 O at 2.04 to 2.23 Å. One O lies 0.90 Å from a 3-fold site of O, with 1 O at 1.45 Å and 2 Hf at 2.17 to 2.18 Å. Those two atoms are 2.81 Å apart.", "energy_eV": {"HSE06": 9136.907}, "of_which_Kumagai_Oba_correction_eV": 0, "nearest_atoms": ["Sn -0.24 -0.15 -1.38", "O 0.24 0.15 1.38", "O 0.74 0.92 0.26", "O 1.46 -1.20 -0.96", "O 0.97 1.33 -2.11", "O -0.89 -1.56 -2.73", "O -1.73 0.96 -0.32", "Hf -0.69 2.10 1.42", "Hf 2.25 -0.56 0.91", "O -1.28 -1.66 -0.13", "O -1.38 0.93 -2.96", "O -0.04 1.59 3.43", "O 1.17 -2.21 1.56", "O -2.27 0.95 2.32", "O -1.73 -1.57 2.51", "O 2.86 0.94 2.30", "Hf -1.08 -0.09 3.95"], "next_state_found": {"method": "HSE06", "higher_by_eV": {"HSE06": 0.16}, "net_spin_μB": 0, "structure": "One O lies between the sites, with 1 O at 1.45 Å and 3 Hf at 2.09 to 2.78 Å. One Sn lies on a 7-fold site of Hf, with 7 O at 2.04 to 2.21 Å. Those two atoms are 2.80 Å apart."}}, {"method": "HSE06", "charge": -1, "stable_for_fermi_levels_eV": null, "net_spin_μB": 1, "structure": "One Sn lies on a 7-fold site of Hf, with 7 O at 2.03 to 2.28 Å. One O lies between the sites, with 5 O at 2.04 to 2.63 Å and 3 Hf at 2.11 to 2.34 Å. Those two atoms are 3.62 Å apart. Its largest moments, in μB, are 0.60 on O and 0.38 on O.", "energy_eV": {"HSE06": 9139.761}, "of_which_Kumagai_Oba_correction_eV": 0.106}, {"method": "HSE06", "charge": -2, "stable_for_fermi_levels_eV": [2.44, 4.63], "net_spin_μB": 0, "structure": "One Sn lies on a 7-fold site of Hf, with 7 O at 2.02 to 2.32 Å. One O lies between the sites, with 3 Hf at 2.06 to 2.18 Å and 5 O at 2.35 to 2.60 Å. Those two atoms are 3.27 Å apart. Of the host's other atoms, these have drawn together: Hf–O from 3.73 to 2.68 Å.", "energy_eV": {"HSE06": 9141.788}, "of_which_Kumagai_Oba_correction_eV": 0.355, "nearest_atoms": ["Sn -0.15 -0.04 -1.63", "O 0.15 0.04 1.63", "O 1.46 -1.17 -1.18", "O 1.10 1.20 -2.63", "Hf 1.95 -0.36 0.71", "O -1.69 0.95 -0.62", "O -0.84 -1.50 -2.96", "Hf -0.48 1.98 1.11", "O 0.91 1.23 -0.25", "Hf -0.90 -0.06 3.53", "O -1.33 1.00 -3.25", "O -1.24 -1.64 -0.36", "O -0.02 1.77 3.26", "O 1.23 -2.22 1.29", "O -1.75 -1.61 2.27", "O -2.23 0.99 2.01", "O 0.73 -1.21 3.97", "O 2.90 1.02 2.06"], "next_state_found": {"method": "HSE06", "higher_by_eV": {"HSE06": 0.36}, "net_spin_μB": 0, "structure": "One O lies between the sites, with 1 Sn at 2.07 Å, 2 Hf at 2.10 to 2.16 Å and 5 O at 2.38 to 2.57 Å. One Sn lies 0.50 Å from a 7-fold site of Hf, with 6 O at 2.06 to 2.45 Å. Those two atoms are 2.07 Å apart. Of the host's other atoms, these have drawn together: Hf–O from 3.73 to 2.72 Å."}}, {"method": "HSE06", "charge": -3, "stable_for_fermi_levels_eV": null, "net_spin_μB": 1, "structure": "One O lies between the sites, with 1 Sn at 2.09 Å, 2 Hf at 2.09 to 2.17 Å and 5 O at 2.40 to 2.64 Å. One Sn lies 0.51 Å from a 7-fold site of Hf, with 7 O at 2.09 to 2.72 Å. One O lies between the sites, with 3 Hf at 2.07 to 2.71 Å, 1 Sn at 2.16 Å and 4 O at 2.37 to 2.62 Å. A 3-fold site of O is empty, 1.45 Å from the O, 1.59 Å from the Sn and 1.02 Å from the O. Its largest moments, in μB, are 0.43 on Sn and 0.11 on O.", "energy_eV": {"HSE06": 9146.778}, "of_which_Kumagai_Oba_correction_eV": 0.81}, {"method": "HSE06", "charge": -4, "stable_for_fermi_levels_eV": [4.63, 5.69], "net_spin_μB": 0, "structure": "One O lies between the sites, with 3 Hf at 2.07 to 2.42 Å, 1 Sn at 2.26 Å and 6 O at 2.38 to 2.68 Å. One Sn lies 0.39 Å from a 7-fold site of Hf, with 7 O at 2.11 to 2.71 Å. One O lies between the sites, with 3 Hf at 2.07 to 2.16 Å and 4 O at 2.32 to 2.62 Å. A 3-fold site of O is empty, 1.09 Å from the O, 1.73 Å from the Sn and 1.52 Å from the O.", "energy_eV": {"HSE06": 9151.055}, "of_which_Kumagai_Oba_correction_eV": 1.383, "nearest_atoms": ["O 1.04 0.45 -0.43", "Sn -1.18 0.90 -0.43", "O -0.04 -1.25 0.92", "Hf 1.24 -1.59 -0.67", "Hf 0.91 0.46 1.80", "O -0.42 2.76 -1.06", "Hf -1.67 -1.87 2.20", "O -0.67 1.72 1.54", "O -0.44 -0.48 3.07", "O 2.66 -0.61 0.97", "O 2.08 2.26 0.71", "Hf 3.41 0.94 -0.32", "O -2.38 -0.71 -1.97", "O 2.98 -0.53 -1.79", "O -0.39 -2.79 -1.14", "O -0.86 -3.65 1.58", "O -2.77 2.12 -2.12", "O 2.44 2.06 -2.00", "O -3.22 2.16 0.75", "O 0.57 -0.99 -2.64", "O -2.84 -0.74 0.95", "O 2.03 -3.13 0.66", "Hf 1.76 0.52 -3.32"], "next_state_found": {"method": "HSE06", "higher_by_eV": {"HSE06": 0.19}, "net_spin_μB": 0, "structure": "One Sn lies on a 7-fold site of Hf, with 7 O at 2.14 to 2.64 Å. One O lies between the sites, with 3 Hf at 2.08 to 2.23 Å and 5 O at 2.36 to 2.64 Å. Those two atoms are 3.01 Å apart. Of the host's other atoms, these have drawn together: O–Hf from 3.73 to 2.69 Å."}}, {"method": "HSE06", "charge": -6, "stable_for_fermi_levels_eV": null, "net_spin_μB": 0, "structure": "One O lies between the sites, with 3 Hf at 2.06 to 2.15 Å and 4 O at 2.33 to 2.60 Å. One Sn lies 0.66 Å from a 7-fold site of Hf, with 5 O at 2.12 to 2.67 Å. One O lies between the sites, with 3 Hf at 2.07 to 2.43 Å, 1 Sn at 2.27 Å and 6 O at 2.40 to 2.64 Å. A 3-fold site of O is empty, 1.53 Å from the O, 1.85 Å from the Sn and 1.10 Å from the O.", "energy_eV": {"HSE06": 9163.913}, "of_which_Kumagai_Oba_correction_eV": 3.023}], "search": {"charges_tried": [-6, -5, -4, -3, -2, -1, 0, 1, 2], "r2SCAN_relaxations_in_the_small_cell": 609, "r2SCAN_relaxations_in_the_main_cell": 73, "HSE06_relaxations": 47}, "host_crystal": {"lattice": "relaxed in r²SCAN", "primitive_cell_Å": ["5.1140 0.0000 -0.0063", "0.0000 5.1815 0.0000", "-0.8642 0.0000 5.2243"], "atoms_Å": ["Hf 0.8923 0.2168 1.5230", "Hf 3.3574 4.9648 3.6950", "Hf 3.7896 2.8075 1.0828", "Hf 0.4602 2.3740 4.1351", "O -0.1845 3.8465 2.7241", "O 4.4343 1.3350 2.4938", "O 4.0022 1.2557 5.1060", "O 0.2476 3.9258 0.1120", "O 1.6318 0.8613 3.4243", "O 2.6180 4.3202 1.7937", "O 2.1859 3.4521 4.4058", "O 2.0639 1.7294 0.8121"], "static_permittivity_in_r2SCAN_xx_yy_zz": [19.8, 18.3, 15.0], "supercells": {"small": {"atoms": 96, "nearest_image_Å": 10.6}, "main": {"atoms": 144, "nearest_image_Å": 12.4, "matrix": [[-1, 2, -1], [1, 2, 1], [2, -1, -1]], "k_point": [0.23, -0.23, -0.208]}, "large": {"atoms": 288, "nearest_image_Å": 15.9}}}, "notes_on_the_results": {"notes_with_values_in_HSE06_unless_they_name_another_method": ["Sn_Hf–O_i(-4) has more of the host's atoms off their sites than at -2, so its further carriers may be held by the rearranged host as much as by the defect.", "In HSE06 the host traps a hole by itself, 0.10 eV from the band's edge, so a further one that a defect holds no more than 0.05 eV deeper isn't counted."]}, "run_times": ["search of many r²SCAN relaxations, four at a time, in the small cell, 13 runs (96 to 97 atoms): 2,149 to 5,565 s each on 16 vCPUs (AMD EPYC, Intel Xeon).", "r²SCAN relaxation, in the main cell, 74 runs: 79 to 520 s each on 8 vCPUs (AMD EPYC, Intel Xeon).", "HSE06 band edges, in the primitive cell (12 atoms): 17 s on 32 vCPUs (AMD EPYC).", "r²SCAN band edges, in the primitive cell, 2 runs (12 atoms): 8 to 42 s each on 32 vCPUs (AMD EPYC).", "HSE06 relaxation, in the main cell, 48 runs: 7 to 34 s each on one H100.", "HSE06 relaxation, in the main cell, which ended unfinished: 70 s on one H100.", "r²SCAN relaxation, in the large cell: 94 s on 32 vCPUs (AMD EPYC).", "r²SCAN relaxation, in the large cell, 5 runs: 7 to 14 s each on one H100.", "PBE0 relaxation, in the main cell, 6 runs: 6 to 11 s each on one H100.", "PBE0 band edges, in the primitive cell (12 atoms): 15 s on 32 vCPUs (AMD EPYC)."]}